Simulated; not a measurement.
{"series": "Core levels after adsorption of H2 on the metals, nitrides and oxides that meet in selective deposition", "what_changes": "the surface", "about": "These values are gathered from the members' own records, and the series may have further members that aren't given here. A pair of members is compared in the methods that have both. The methods disagree on it if two put it in opposite orders, each by more than any stated margin, and it's otherwise too close to tell if one is within that margin. Signs are counted likewise. A percentage is null where the mean size is within the margin. Agreement between methods doesn't show that they're right.", "quantities": [{"quantity": "shift from the substrate's own line, of a surface atom that the species has changed, in eV", "methods_and_checks": ["Plane-wave PAW DFT in VASP 6.6.1, as the difference of total energies with and without a core hole, corrected on a surface for the hole's periodic images. Each functional takes the same structure, which r²SCAN+rVV10 in our DFT code relaxed, mostly from a learned potential's proposal. Each element's binding energies are tied to one measured line, so the functionals' agreement on their size shows little, and it's their changes between members that test them. The runs have a frozen core, and on our test molecules r²SCAN's 2p shifts of Al, Si, P and S were on average 6 to 7% larger than all-electron PySCF's, by up to 0.6 eV, and some metals' were off by as large a share or more. A small shift whose initial- and final-state parts nearly cancel can be off by a larger one. A member with unlike atoms of an element gives the sort that its note names. Unless the quantity names an element, that atom can be of another element from one member to the next, as the one that binds comes first. Outside metals each face has its own zero, its vacuum level, so a change of binding energy between faces includes that of their potentials, and spectra wouldn't show it as it stands. Members can differ in their site and coverage, and their own records have the known errors."], "members": [{"member": "bare Ru(0001)", "note": "3d5/2 of surface Ru bonded to 2 H and 9 Ru; its own record has a doubt", "r²SCAN": -0.2, "RPBE": -0.2, "PBEsol": -0.21}, {"member": "Ru(0001), with a quarter layer of O in hcp hollows (2×2)", "note": "3d5/2 of surface Ru bonded to 2 H and 9 Ru; its own record has a doubt", "r²SCAN": -0.33, "RPBE": -0.3, "PBEsol": -0.3}, {"member": "bare Mo(110)", "note": "3d5/2 of surface Mo bonded to 2 H and 10 Mo", "r²SCAN": -0.34, "RPBE": -0.34, "PBEsol": -0.34}, {"member": "bare W(110)", "note": "4f7/2 of surface W bonded to 2 H and 10 W; its own record has a doubt; its sort is unchecked against measurements", "r²SCAN": -0.41, "RPBE": -0.37, "PBEsol": -0.38}], "agreement": {"margin": 0.1, "all methods": {"on_each_member's_sign": {"agree": 4, "disagree": 0}, "on_each_pair's_order": {"agree": 2, "disagree": 0, "too_close_to_tell": 4}}, "RPBE against r²SCAN": {"on_each_member's_sign": {"agree": 4, "disagree": 0}, "on_each_pair's_order": {"agree": 2, "disagree": 0, "too_close_to_tell": 4}, "mean_difference": 0.0175, "mean_absolute_difference_as_percent_of_the_mean_size": 5.5, "mean_absolute_difference_in_changes_between_members_as_percent_of_their_mean_size": 23.4}, "PBEsol against r²SCAN": {"on_each_member's_sign": {"agree": 4, "disagree": 0}, "on_each_pair's_order": {"agree": 2, "disagree": 0, "too_close_to_tell": 4}, "mean_difference": 0.0125, "mean_absolute_difference_as_percent_of_the_mean_size": 5.5, "mean_absolute_difference_in_changes_between_members_as_percent_of_their_mean_size": 23.4}}}]}